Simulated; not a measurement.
{"formula": "Mg4NiBi", "space_group": "C2/c", "property": "plasma frequency and Fermi velocity", "method": {"name": "r²SCAN", "program": "The DFT code and BoltzTraP2 26.3.1", "known_error": "In our tests on 28 metals, its plasma frequencies missed the measured ones by 13% in the median and were mostly too high, most of all in the magnets Fe and FeSn, at 1.7 and 2.6 times the measured."}, "notes": ["BoltzTraP2 interpolated the bands from 1692 irreducible k-points. The sums over the Fermi surface are at 300 K, without spin–orbit coupling. The plasma frequency is Drude's, unscreened. All electrons are taken to have one mean free path λ, which isn't calculated. Correlations that make electrons heavier are left out."], "values": {"plasma_frequency_eV": 3.15, "rms_fermi_velocity_1e5_m_per_s": 4.85, "resistivity_times_mean_free_path_1e-16_ohm_m2": 26.2, "lowest_plasma_frequency_eV": 2.38, "highest_plasma_frequency_eV": 4.02, "resistivity_times_mean_free_path_along_best_axis_1e-16_ohm_m2": 18.0, "resistivity_times_mean_free_path_along_worst_axis_1e-16_ohm_m2": 40.8}, "structure": {"cell": {"a": 8.035, "b": 12.973, "c": 5.299, "beta": 104.16}, "sites": [["Mg", "8f", 0.1073, 0.157, 0.0381], ["Mg", "8f", 0.2315, 0.4352, 0.3969], ["Ni", "4e", 0, 0.002, 0.25], ["Bi", "4e", 0, 0.6426, 0.25]], "relaxed_in": "r²SCAN", "starting_structure": "a calculated one from the Alexandria database"}, "ground_state": {"method": "r²SCAN", "program": "dft", "energy_above_hull_meV_per_atom": 42, "magnetic_order": "none"}, "notes_on_the_results": {"notes": ["The plasma frequency is 4.02 eV at 14° from the normal to the bc plane, 2.81 at 14° from c and 2.38 along b, with a root mean square of 3.15. On their own k-mesh, these sums have 0.36 states per eV and atom at the Fermi level.", "The resistivity times λ is 18.0 × 10⁻¹⁶ Ω m² at 14° from the normal to the bc plane, 29.1 at 14° from c and 40.8 along b, with a harmonic mean of 26.2."]}, "run_times": {"this_property": ["r²SCAN single point with band energies, 7 runs (12 atoms, 175 k-points): from 15 s (bands at 89 k-points) to 50 s (bands at 1,692 k-points) on 16 vCPUs (AMD EPYC), summing to 2.9 min.", "BoltzTraP2, band interpolation and Boltzmann transport, 4 runs (12 atoms, 4 bands): from 3 s (89 irreducible k-points) to 16 s (1,692 irreducible k-points) on 4 vCPUs (AMD EPYC), summing to 28 s.", "Together these used 48 vCPU-minutes."]}}